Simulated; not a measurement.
{"formula": "Ni7Sn8", "space_group": "P2/m", "property": "electric field gradients and quadrupole couplings", "method": {"name": "r²SCAN", "program": "our DFT code", "known_error": "In our tests on 74 crystals, 83 quadrupole couplings of various elements lay typically 10% from the measured ones, and within 25% four times in five, though small ones can be far off."}, "notes": ["The gradients are for atoms at rest. Vzz is the tensor's principal value of largest size. A coupling is the size of eQVzz/h, for the isotope's tabulated quadrupole moment Q (Stone, IAEA, INDC(NDS)-0833, 2021). A site's number counts its element's sites in the structure's order.", "Spin–orbit coupling is left out, which can move the gradients at and beside Sn. In our tests it moved some heavy elements' by next to nothing, and Bi's in Bi₂Se₃ by over half.", "The remaining notes are on the crystal's structure and ground state.", "r²SCAN puts grey tin, the reference for Sn, about 0.1 eV per atom too far below white tin, the metal (against the real difference in Mehl et al., arXiv:2010.07168). So a metal's formation energy can be about 0.1 eV too high for each Sn atom, as our fit to measured intermetallics also finds, with a wide scatter. That changes its energy above the hull only where elemental Sn is a competing phase."], "caution": "Some of these results are doubtful; see the notes after them.", "structure": {"cell": {"a": 5.179, "b": 4.065, "c": 12.348, "beta": 100.68}, "sites": [["Ni", "1a", 0, 0, 0], ["Ni", "1d", 0.5, 0, 0], ["Ni", "1f", 0, 0.5, 0.5], ["Ni", "2m", 0.3728, 0, 0.2193], ["Ni", "2n", 0.1246, 0.5, 0.2931], ["Sn", "2m", 0.1471, 0, 0.8161], ["Sn", "2m", 0.2388, 0, 0.4301], ["Sn", "2n", 0.2768, 0.5, 0.0809], ["Sn", "2n", 0.3609, 0.5, 0.6687]], "relaxed_in": "r²SCAN", "starting_structure": "a calculated one from the Materials Project"}, "values": {"sites": {"Ni1": {"Vzz_1e21_V_per_m2": -2.76, "asymmetry": 0.8, "Vzz_axis": "towards a neighbouring Ni", "isotope": "61Ni", "quadrupole_coupling_size_MHz": 10.8, "highest_NQR_line_MHz": 5.96}, "Ni2": {"Vzz_1e21_V_per_m2": 2.78, "asymmetry": 0.91, "Vzz_axis": "along b", "isotope": "61Ni", "quadrupole_coupling_size_MHz": 10.9, "highest_NQR_line_MHz": 6.15}, "Ni3": {"Vzz_1e21_V_per_m2": -2.43, "asymmetry": 0.07, "Vzz_axis": "towards a neighbouring Ni", "isotope": "61Ni", "quadrupole_coupling_size_MHz": 9.53, "highest_NQR_line_MHz": 4.77}, "Ni4": {"Vzz_1e21_V_per_m2": 1.38, "asymmetry": 0.42, "Vzz_axis": "at 48° to its shortest bond (to Sn)", "isotope": "61Ni", "quadrupole_coupling_size_MHz": 5.42, "highest_NQR_line_MHz": 2.79}, "Ni5": {"Vzz_1e21_V_per_m2": 2.3, "asymmetry": 0.5, "Vzz_axis": "towards a neighbouring Sn", "isotope": "61Ni", "quadrupole_coupling_size_MHz": 8.99, "highest_NQR_line_MHz": 4.68}, "Sn1": {"Vzz_1e21_V_per_m2": 10.5, "asymmetry": 0.29}, "Sn2": {"Vzz_1e21_V_per_m2": -11.3, "asymmetry": 0.37}, "Sn3": {"Vzz_1e21_V_per_m2": -17.9, "asymmetry": 0.28}, "Sn4": {"Vzz_1e21_V_per_m2": -16.4, "asymmetry": 0.05}}}, "ground_state": {"method": "r²SCAN", "program": "our DFT code", "energy_above_hull_meV_per_atom": 15, "magnetic_order": "none"}, "notes_on_the_results": {"notes": ["At Ni2, a coarser mesh of k-points changes the gradient by 5%.", "At Ni4, a coarser mesh of k-points changes the gradient by 11%.", "By Löwdin's projections, Ni1's d orbitals hold 8.97 electrons, and dxy + dx²−y² − (dxz + dyz)/2 − dz² is +0.03, with z along the axis of Vzz; Ni2's d orbitals hold 8.96 electrons, and dxy + dx²−y² − (dxz + dyz)/2 − dz² is +0.01, with z along the axis of Vzz; Ni3's d orbitals hold 8.95 electrons, and dxy + dx²−y² − (dxz + dyz)/2 − dz² is −0.03, with z along the axis of Vzz. These counts move charge from anions to cations, so they compare only between sites with like neighbours, and to about 0.03 electron. A positive imbalance makes Vzz more positive, but uneven p orbitals, which aren't counted, often outweigh it.", "The gradient at Ni1, Ni2, Ni3, Ni4 and Ni5 is less sure than the known error says. In our repeats of gradients over 0.3 × 10²¹ V/m² that passed our other checks, our DFT code's and VASP's sizes differed by over a quarter at 17 of 48 sites of Ni and 12 of 44 of Ir, against 4% of all others.", "At Sn1, Sn2, Sn3 and Sn4, a coarser mesh of k-points may change the gradient by up to a quarter, or by 0.04 × 10²¹ V/m² where it is small.", "Where the asymmetry is near 1, Vzz's sign and axis say little."]}, "run_times": {"this_property": ["Our DFT code, r²SCAN single point with electric field gradients, 2 runs (15 atoms): 32 s (360 k-points) and 1.8 min (792 k-points) on 16 vCPUs (Intel Xeon).", "Our DFT code, r²SCAN single point (15 atoms, 360 k-points): 38 s on 16 vCPUs (AMD EPYC).", "Together these used 47 vCPU-minutes."]}}